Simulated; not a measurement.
{"formula": "Sm3Cu3Sb4", "space_group": "I-43d", "property": "band gap", "method": {"name": "HSE06, without phonons or spin–orbit coupling, but for the values that name the coupling", "program": "our DFT code", "known_error": "We have no test on a narrow gap among heavy atoms with 4f electrons in the core, and in our tests on 56 compounds of Tl, Pb or Bi, HSE06 without spin–orbit coupling missed the measured gap by 0.5 eV on average, and was usually too wide."}, "notes": ["HSE06's band edges were sought on its k-mesh, at points where the ground state's bands lie at or near their edges, and where its own levels pointed to a narrower gap. So a place that symmetry doesn't fix is usually taken from those bands, and is only rough.", "Real 4f levels can lie within the gap, and absorb light below it.", "Coordinates of k are in the reciprocal axes of the conventional cell.", "The remaining notes are on the crystal's structure and ground state.", "Sm is calculated as trivalent, with its 4f electrons held in the core, so their moment and levels are left out. Its PAW file is pslibrary's, regenerated with an added f projector that was set by agreement with VASP.", "Sm's empty 4f level may really lie below the conduction band, and narrow the gap.", "The ground state's values with spin–orbit coupling are our DFT code's without it, plus the changes that VASP finds in r²SCAN, since our DFT code can't add it with our PAW files that hold 4f electrons in the core."], "caution": "The crystal's structure or ground state is in some doubt; see the notes after the results.", "structure": {"cell": {"a": 9.663}, "sites": [["Sm", "12a", 0.375, 0, 0.25], ["Cu", "12b", 0.875, 0, 0.25], ["Sb", "16c", 0.0786, 0.0786, 0.0786]], "relaxed_in": "r²SCAN", "starting_structure": "a calculated one from the Materials Project"}, "values": {"band_gap_eV": 0.51, "gap_type": "indirect", "valence_top_at": "near k = (0.24, 0.05, 0)", "conduction_bottom_at": "Γ", "least_direct_gap_eV": 0.59, "least_direct_gap_at": "Γ", "band_gap_with_spin_orbit_eV": 0.4, "least_direct_gap_with_spin_orbit_eV": 0.52}, "ground_state": {"method": "r²SCAN", "program": "our DFT code", "energy_above_hull_meV_per_atom": 0, "band_gap_eV": 0.36, "band_gap_with_spin_orbit_eV": 0.25, "magnetic_order_without_4f_moments": "none"}, "notes_on_the_results": {"notes": ["At their nearest, the two edges' k-points lie 0.16 Å⁻¹ apart.", "The gap with spin–orbit coupling is HSE06's, less the 0.11 eV that the coupling takes from the gap in VASP's r²SCAN on this structure. That is only an estimate, and may be too wide, since VASP's band edges weren't searched for. The least direct gap with it is estimated in the same way. The coupling can't be added in our DFT code, since our PAW files with 4f electrons in the core are only scalar-relativistic.", "The coupling changes the ground state's gap by at most a third, and on average narrows its direct gaps by under a third of the least one, so the bands are taken not to be inverted by it.", "The remaining notes are on the crystal's structure and ground state.", "The ground state's band edges weren't searched for again with spin–orbit coupling, so its gap with that may be too wide."]}, "run_times": {"this_property": ["Our DFT code, HSE06 single point with band energies (20 atoms, 32 k-points, bands at 1 k-point): 3.3 min on 16 vCPUs (AMD EPYC)."]}}